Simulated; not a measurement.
{"title": "Selective deposition: Ru(tmm)(CO)₃ [tricarbonyl(trimethylenemethane)ruthenium] on a layer of the inhibitor thiophene on bare TiN(100)", "layer": {"each_molecule_binds_by": "thiophene → C₄H₃S* + ½ H₂", "molecules_in_the_full_cell": 7, "molecules_per_nm2": 3.9, "note": "The layer is taken as given here, whether or not it would form and last at a process's temperature."}, "notation": "A star marks what is bound to the surface, and an inhibitor's group is written as its formula in square brackets.", "series": [{"series": "Selective deposition: Ru(tmm)(CO)₃ [tricarbonyl(trimethylenemethane)ruthenium] on a layer of thiophene on each surface", "what_changes": "the surface"}, {"series": "Selective deposition: each precursor on a layer of thiophene on bare TiN(100)", "what_changes": "the precursor"}, {"series": "Selective deposition: Ru(tmm)(CO)₃ [tricarbonyl(trimethylenemethane)ruthenium] on a layer of each inhibitor on bare TiN(100)", "what_changes": "the inhibitor"}], "method": {"slab": "The slab was cut from the bulk crystal, with 4 atomic layers. The lowest 2 are held at the bulk's places. Its pattern was then repeated in a wider cell. Learned potentials proposed the layer's packing. For this record DFT relaxed all but the 80 held atoms of the slab's 216 (Ti₈₀C₂₈H₂₁N₈₀S₇), in a periodic cell of 13.36 by 13.36 Å at 90° (1.78 nm²) that is 30 Å high. Those atoms and that height are the full layer's.", "dft": "Plane-wave PAW DFT, with a cutoff of 540 eV (around which the plane waves fade out), a 2×2 mesh of k-points shifted from Γ by 0.5 and 0.5 of a step, Gaussian smearing of 0.2 eV and a dipole correction. Each gas is one molecule in a box, at the same cutoff. Structures were converged on r²SCAN+rVV10's own forces, to 0.05 eV/Å, or at worst 0.1, unless a doubt says otherwise, by our optimiser, in which a learned potential only chooses the next point. Each energy is then a single point with a search for lower electronic states, magnetic ones included. The values in optB88-vdW and rev-vdW-DF2 are such single points on r²SCAN+rVV10's structures, and not those methods' own minima or saddles.", "search": "The structures were proposed by the potential PET-MAD (PET-MAD-S 1.6, learned from r²SCAN without spin), with D3(BJ) added. For binding, the whole precursor was dropped on the layer from up to 24 starts, and the lowest were briefly annealed with the layer. A reaction's own start counts as bound too, unless the potential's way in to it has a hump that would hinder it. A lower start behind such a hump is noted, or listed as a reaction if it binds by over 1.8 eV. Each search's energies count from the lowest, in DFT, of a few forms of the layer alone, among them any lower one that it had itself made. These reactions were searched, unless a note says otherwise: the sort that is fastest on the clean face and up to two others, at the roomiest places that the layer leaves, and the likeliest of a few sorts of attack on the inhibitor. For each, the precursor was lowered into the layer from up to 24 starts, held with its bonds half made, and annealed. The lowest structures were climbed to saddles, or scanned along those bonds. Where the top was low, the precursor was also drawn back out by stages, to look for a higher point on its way in. DFT then converged the best path's top and its products, but didn't follow the path between them. A saddle has a negative curvature in DFT along the reacting bonds, and may have soft unstable motions besides. Where none was reached, the top is a structure that springs held, without the springs' energy, which can lie above or below the true saddle. Where the way in has a top too, the values are for the one whose free energy at 500 K is estimated to be higher, and each rate takes whichever is higher by its own method and temperature. A second learned potential also annealed some of the best structures, and its structure is used where DFT found that clearly lower. A lower pose or path, or another reaction altogether, may exist.", "states": "All of these are r²SCAN+rVV10's, unless a key names another method. An atom's number is its place in the cell, and a bonded neighbour is any atom within about 1.3 times the sum of the covalent radii, which at a saddle can be a mere contact. Energies count from the surface before the step, with any arriving gas far away. The dipole is the whole cell's, and is positive where its positive end is on top. The room above a site is the mean distance to the inhibitors' nearest heavy atom from points 1.5, 3 and 4.5 Å above it, each counted up to 6 Å. Positions are those of the precursor and the atoms that hold it, with the vacuum along +z.", "rates": "Rates are by transition-state theory, from each named method's energies on r²SCAN+rVV10's structures, with a value for each temperature. The spread is the range of the methods' logarithms. rev-vdW-DF2 and optB88-vdW are close kin, so their agreement shows little. Gases are ideal, with their translation, rigid rotation, symmetry number and spin. Estimated vibrations come from a rule of ours, which turns a gas's rigid motions into soft vibrations and is fitted to calculated ones, so their prefactors are only typical ones. On 919 calculated states, most of them outside that fit, it misses the free energy's thermal part by 12% on average (about 13-fold in a rate at 280 °C), and by far more with bulky ligands, so it's shifted to match a like calculated state where there is one. For a bulky precursor that is bonded or reacting on an insulator's layer, that shift instead comes from fits of ours to how tightly its structure is held, made on about 4,000 calculated states. With each face left out in turn, they miss those states' thermal part by 5% on average (about threefold in a rate at 250 °C). They're less sure in the most crowded states, and at a top that is no saddle. On a conductor's layer the same fits are used, and are less sure, since they were made on insulators. They're corrected there by half of their mean miss on the clean face, for that precursor or else for others. Every site is taken to cover 0.2 nm², to match the calculated one, to ignore its neighbours and to trap each molecule that strikes it while it's empty. Desorption follows from that by detailed balance. “At once” marks a constant over kT/h, about 10¹³ s⁻¹, where this theory fails and no spread is given. A reaction's rate is how fast an unreacted site is converted for good, if that were its only reaction. A product can fall back until its by-product leaves, or until a further step uses it up, which is assumed to take a second. Only the time that a site spends unreacted is counted, so a rate can exceed that step's. The rate includes the wait for a molecule, so it can't exceed the collisions, and methods that all reach that limit may still differ on the barrier. Tunnelling, other conformers and a weakly bound molecule's free gliding are left out, so the spread isn't the whole error. These are single steps on an ideal face, and not rates of growth."}, "known_errors": ["This method's transition states missed our check against measurements: r²SCAN+rVV10 put 18 of 19, mostly of small molecules on silicon and metals, lower against the gas than experiments do, and was off by 0.38 eV on average (76% of their mean size, or 3.7 decades in a rate at 250 °C), and rev-vdW-DF2 by 0.30 eV (59%). A second check judged r²SCAN+rVV10's mean errors by pass marks that we fixed beforehand. Its measurements are mostly of small molecules, and its desorptions mostly of weakly bound ones, near 200 K. The 55 free-energy barriers to desorption from metals were 22% off, mostly too high, which passes, but is no better than guessing one value for all (rev-vdW-DF2 was 30% off, mostly too low, and misses). Without Au and Ag r²SCAN+rVV10's error is 32%, which would miss. The 31 on bare oxides and graphite were 18% off, which passes (rev-vdW-DF2 was 29% off, and misses). The 20 prefactors of desorption were 1.5 decades off, mostly too high, which only just passes, but is no better than guessing one value for all. The 16 free-energy barriers to a first reaction on metals were 26% off, mostly too low, which misses (rev-vdW-DF2 was 26% off, mostly too low, and misses). The 14 free-energy barriers to a layer's decomposition on metals were 51% off, mostly too high, which misses, and is no better than guessing one value for all (rev-vdW-DF2 was 50% off, and misses). The worst was four times too high, in a perfect layer that left its fragments no free site, and 3 more layers gave no value. The 10 chances that a precursor reacts at a collision were 4.2 decades off, too high in 8, which misses, and is no better than guessing one value for all (rev-vdW-DF2 was 4.0 decades off, too high in 8, and misses). About half of those references are our estimates from the dose that saturates a face, whereas the calculation is for its best site. The 12 chances that H₂ or CH₄ reacts at a collision with a metal were 1.6 decades off, too high in 12, which passes (rev-vdW-DF2 was 1.0 decades off, too high in 10, and passes). The 43 full layers' densities were 27% off, which misses. On metals the outcome was right for 42 of 43 molecules that react on heating, and 18 of 27 that leave whole, which misses. Another 5 of its slowest cases hadn't ended. No rate was checked for a precursor of Mo, Ru or Hf, on a native oxide, or for any precursor on a layer.", "The layer is one packing in a small periodic cell, on an ideal slab, and a missing molecule repeats in every cell. A real layer has a range of gaps, and boundaries and dirt, and can spread aside to make room. A co-reactant can also change it, as by hydrolysing a silane's remaining ligands. So these numbers don't say whether a real film grows. No barrier in a layer has been checked against a measurement.", "Forty cases on layers were searched again, from another seed and with twice the effort. In r²SCAN+rVV10, 76 bound states moved by 0.06 eV on average (5% of the binding), and three were lower by 0.2 to 0.9 eV. 126 reactions' tops moved by 0.15 eV (13% of their mean distance from the gas's level): 12 were lower by 0.2 to 1.3 eV, and 14 higher by 0.2 to 1.0. So the fastest rate at 250 °C moved over a hundredfold on 17 of 75 faces. Both searches share their potentials and their rules for sites, and can miss the same path.", "Outside the rates, energies are electronic ones, extrapolated to no smearing, with no zero-point, thermal or entropy terms and no spin–orbit coupling. They hold for this slab and coverage, and the slab's size wasn't varied for this case.", "These are calculated steps on ideal slabs, and no forecast of whether or where a film grows, even where the methods agree. A rule that we built on such steps called 22 of 50 published cases of selective deposition rightly (44%), where always saying “no selectivity” gets 25."], "on_the_full_layer": {"the_layer_alone": {"room_above_the_roomiest_site_Å": 2.9, "work_function_eV": 3.71, "dipole_e_Å": -1.19}, "binding": {"value": {"quantity": "adsorption energy of the whole precursor, which is negative where it binds", "eV": {"r²SCAN+rVV10": -0.81, "optB88-vdW": -0.86, "rev-vdW-DF2": -0.58}, "agreement": "The slab's 3 methods with dispersion agree on the sign, and span 0.28 eV, or 35% of r²SCAN+rVV10's value."}, "held_by": "bonding of its O to the face's Ti", "shortest_distances_Å": {"its O to the face's Ti": 2.41}, "height_of_its_Ru_above_the_undisturbed_layer's_highest_heavy_atom_Å": 0.7, "bader_charge_of_the_bound_molecule_e": -0.06}, "reactions": [{"sort": "scission of its Ru–CO bond", "equation": "Ru(tmm)(CO)₃ → Ru(tmm)(CO)₂* + CO*"}, {"sort": "an attack at a lone pair of the inhibitor's S", "equation": "[C₄H₃S]* + Ru(tmm)(CO)₃ → [C₄H₃S]Ru(tmm)(CO)₂* + CO", "outcome": "DFT converged a saddle, which in the learned potential leads from the whole precursor to the products. On the way in between the inhibitors, the potential found no hump that lay above both its own top of the reaction and a level 1.1 eV under the gas.", "values": [{"quantity": "energy of the saddle, from the layer and the gas apart", "eV": {"r²SCAN+rVV10": 1.07, "optB88-vdW": 0.88, "rev-vdW-DF2": 1.22}, "agreement": "The slab's 3 methods with dispersion agree on the sign, and span 0.34 eV, or 32% of r²SCAN+rVV10's value."}, {"quantity": "barrier, from the bound precursor to the saddle", "eV": {"r²SCAN+rVV10": 1.88, "optB88-vdW": 1.74, "rev-vdW-DF2": 1.8}, "agreement": "The slab's 3 methods with dispersion span 0.14 eV, or 7% of r²SCAN+rVV10's value."}, {"quantity": "reaction energy with all the products on the surface, from the layer and the gas apart", "eV": {"r²SCAN+rVV10": 0.68, "optB88-vdW": 0.56, "rev-vdW-DF2": 0.86}, "agreement": "The slab's 3 methods with dispersion agree on the sign, and span 0.30 eV, or 44% of r²SCAN+rVV10's value."}, {"quantity": "reaction energy with its last product in the gas, from the layer and the gas apart", "eV": {"r²SCAN+rVV10": 0.72, "optB88-vdW": 0.59, "rev-vdW-DF2": 0.81}, "agreement": "The slab's 3 methods with dispersion agree on the sign, and span 0.22 eV, or 31% of r²SCAN+rVV10's value."}], "states": [{"state": "the reaction's top", "energy_eV": 1.07, "lengths_Å": {"Ru217–S188": 3.17, "Ru217–C228": 2.91}, "height_of_its_Ru_above_the_undisturbed_layer's_highest_heavy_atom_Å": 0.8, "bonded_neighbours_Å": {"S188": "C189 1.74, C187 1.74, Ti134 2.81", "Ru217": "C230 1.88, C232 1.88, C219 2.07, C221 2.13, C218 2.27, C220 2.29", "C228": "O229 1.14"}, "bader_charges_e": {"S188": 0.05, "Ru217": 0.82, "C228": 1.16}, "work_function_eV": 3.91, "dipole_e_Å": -1.4}, {"state": "the products on the surface", "energy_eV": 0.68, "lengths_Å": {"Ru217–S188": 2.52, "Ru217–C228": 3.46}, "height_of_its_Ru_above_the_undisturbed_layer's_highest_heavy_atom_Å": 0.3, "bonded_neighbours_Å": {"S188": "C189 1.76, C187 1.77, Ru217 2.52, Ti134 2.84", "Ru217": "C232 1.88, C230 1.89, C219 2.08, C221 2.17, C218 2.27, C220 2.28, S188 2.52", "C228": "O229 1.14"}, "bader_charges_e": {"S188": 0.02, "Ru217": 0.81, "C228": 1.19}, "work_function_eV": 3.87, "dipole_e_Å": -1.36}, {"state": "the surface without what leaves", "energy_eV": 0.72, "lengths_Å": {"Ru217–S188": 2.41}, "height_of_its_Ru_above_the_undisturbed_layer's_highest_heavy_atom_Å": 0.0, "bonded_neighbours_Å": {"S188": "C189 1.76, C187 1.77, Ru217 2.41, Ti134 2.76", "Ru217": "C230 1.89, C232 1.90, C219 2.06, C221 2.19, C218 2.23, C220 2.25, S188 2.41"}, "bader_charges_e": {"S188": 0.02, "Ru217": 0.81}, "work_function_eV": 3.94, "dipole_e_Å": -1.42}], "positions_Å": {"the reaction's top": "Ti133 -1.33 2.68 12.30; Ti134 1.35 4.03 12.27; C187 2.96 5.54 15.45; S188 1.39 5.01 14.90; C189 0.83 6.59 14.44; Ru217 0.08 4.56 17.75; C218 -2.13 4.90 17.34; C219 -1.46 5.91 18.09; C220 -0.53 6.74 17.41; C221 -0.98 5.44 19.38; H222 -2.79 4.23 17.86; H223 -2.36 5.11 16.30; H224 0.07 7.44 17.98; H225 -0.71 7.00 16.37; H226 -0.37 6.11 19.98; H227 -1.59 4.74 19.93; C228 -0.46 2.78 15.51; O229 -1.09 2.83 14.57; C230 0.01 2.80 18.41; O231 -0.10 1.78 18.93; C232 1.82 4.92 18.37; O233 2.83 5.20 18.85"}}], "not_searched": ["The clean face's reaction Ru(tmm)(CO)₃ → C₇H₅O₃Ru* + H*, by C–H scission, with the H going to the face's N wasn't searched here.", "The clean face's reaction Ru(tmm)(CO)₃ → RuC₇H₆O₃*, with new covalent bonds wasn't searched here."], "rates": {"celsius": [150, 250, 350], "gas_pressure_Pa": 10, "log10_collisions_with_a_site_per_second": [4.2, 4.2, 4.1], "the_whole_molecule": {"vibrations": "estimated", "entropy_of_adsorption_J_per_mol_K_at_250_C_and_1_bar": -185, "desorption": {"log10_prefactor_per_second_at_250_C": 17.6, "arrhenius_activation_energy_eV_at_250_C": {"r²SCAN+rVV10": 0.73, "rev-vdW-DF2": 0.51, "optB88-vdW": 0.79}, "log10_rate_constant_per_second": {"r²SCAN+rVV10": [8.9, 10.5, 11.7], "rev-vdW-DF2": [11.6, 12.7, "at once"], "optB88-vdW": [8.2, 10.1, 11.3], "spread": [3.4, 2.6, null]}}, "log10_share_of_sites_taken_if_it_did_not_react": {"r²SCAN+rVV10": [-4.6, -6.4, -7.5], "rev-vdW-DF2": [-7.3, -8.6, -9.4], "optB88-vdW": [-4.0, -5.9, -7.1], "spread": [3.3, 2.7, 2.3]}}, "reactions": [{"equation": "Ru(tmm)(CO)₃ → Ru(tmm)(CO)₂* + CO*"}, {"equation": "[C₄H₃S]* + Ru(tmm)(CO)₃ → [C₄H₃S]Ru(tmm)(CO)₂* + CO, where the inhibitor's group is in square brackets", "vibrations": "estimated", "over_its_transition_state_from_the_bound_molecule": {"log10_prefactor_per_second_at_250_C": 12.6, "arrhenius_activation_energy_eV_at_250_C": {"r²SCAN+rVV10": 1.87, "rev-vdW-DF2": 1.79, "optB88-vdW": 1.72}, "log10_rate_constant_per_second": {"r²SCAN+rVV10": [-9.6, -5.4, -2.5], "rev-vdW-DF2": [-8.7, -4.6, -1.8], "optB88-vdW": [-7.9, -4.0, -1.3], "spread": [1.7, 1.4, 1.2]}}, "log10_reverse_rate_constant_per_second": {"r²SCAN+rVV10": [8.5, 9.3, 9.9], "rev-vdW-DF2": [8.9, 9.6, 10.2], "optB88-vdW": [9.4, 10.0, 10.5], "spread": [0.9, 0.7, 0.6]}, "desorption_of_its_by_product": "at once", "log10_chance_that_a_colliding_molecule_reacts_before_it_leaves": {"r²SCAN+rVV10": [-18.5, -15.9, -14.1], "rev-vdW-DF2": [-20.2, -17.3, -15.3], "optB88-vdW": [-16.1, -14.0, -12.6], "spread": [4.1, 3.3, 2.7]}, "log10_rate_per_site_per_second_if_it_were_the_only_reaction": {"r²SCAN+rVV10": [-14.2, -11.7, -10.0], "rev-vdW-DF2": [-16.0, -13.2, -11.2], "optB88-vdW": [-11.9, -9.9, -8.4], "spread": [4.1, 3.3, 2.8]}}]}}, "on_the_layer_with_one_molecule_missing": {"the_layer_alone": {"room_above_the_roomiest_site_Å": 3.1, "work_function_eV": 3.66, "dipole_e_Å": -1.14}, "binding": {"value": {"quantity": "adsorption energy of the whole precursor, which is negative where it binds", "eV": {"r²SCAN+rVV10": -1.24, "optB88-vdW": -1.31, "rev-vdW-DF2": -0.95}, "agreement": "The slab's 3 methods with dispersion agree on the sign, and span 0.36 eV, or 29% of r²SCAN+rVV10's value."}, "held_by": "bonding of its O to the face's Ti", "shortest_distances_Å": {"its O to the face's Ti": 2.29}, "height_of_its_Ru_above_the_undisturbed_layer's_highest_heavy_atom_Å": -0.5, "bader_charge_of_the_bound_molecule_e": -0.09}, "reactions": [{"sort": "scission of its Ru–CO bond", "equation": "Ru(tmm)(CO)₃ → Ru(tmm)(CO)₂* + CO*", "outcome": "Its products lie above any top that was found, so it rises to them.", "values": [{"quantity": "reaction energy with all the products on the surface, from the layer and the gas apart", "eV": {"r²SCAN+rVV10": -0.08, "optB88-vdW": -0.19, "rev-vdW-DF2": 0.22}, "agreement": "The slab's 3 methods with dispersion disagree on the sign, and span 0.41 eV, about a value near zero."}], "states": [{"state": "the products on the surface", "energy_eV": -0.08, "lengths_Å": {"Ru209–C220": 2.77, "C220–Ti123": 2.13}, "height_of_its_Ru_above_the_undisturbed_layer's_highest_heavy_atom_Å": -0.6, "bonded_neighbours_Å": {"Ti123": "N158 2.12, N156 2.13, N103 2.13, N155 2.14, N159 2.15, C220 2.13", "Ru209": "C224 1.85, C222 1.90, C211 2.08, C213 2.15, C210 2.27, C212 2.27, O221 2.36", "C220": "O221 1.16, Ti123 2.13"}, "bader_charges_e": {"Ti123": 1.83, "Ru209": 0.88, "C220": 0.89}, "work_function_eV": 3.66, "dipole_e_Å": -1.15}]}, {"sort": "an attack at a lone pair of the inhibitor's S", "equation": "[C₄H₃S]* + Ru(tmm)(CO)₃ → [C₄H₃S]Ru(tmm)(CO)₂* + CO", "outcome": "DFT converged a saddle. On the way in between the inhibitors, the potential found no hump that lay above both its own top of the reaction and a level 1.1 eV under the gas.", "doubts": ["Some of these results are doubtful; see the notes after them."], "values": [{"quantity": "energy of the saddle, from the layer and the gas apart", "eV": {"r²SCAN+rVV10": 0.89, "optB88-vdW": 0.7, "rev-vdW-DF2": 1.05}, "agreement": "The slab's 3 methods with dispersion agree on the sign, and span 0.35 eV, or 39% of r²SCAN+rVV10's value."}, {"quantity": "barrier, from the bound precursor to the saddle", "eV": {"r²SCAN+rVV10": 2.13, "optB88-vdW": 2.01, "rev-vdW-DF2": 2.01}, "agreement": "The slab's 3 methods with dispersion span 0.12 eV, or 6% of r²SCAN+rVV10's value."}, {"quantity": "reaction energy with all the products on the surface, from the layer and the gas apart", "eV": {"r²SCAN+rVV10": 0.04, "optB88-vdW": -0.09, "rev-vdW-DF2": 0.31}, "agreement": "The slab's 3 methods with dispersion disagree on the sign, and span 0.40 eV, about a value near zero."}, {"quantity": "reaction energy with its last product in the gas, from the layer and the gas apart", "eV": {"r²SCAN+rVV10": 0.49, "optB88-vdW": 0.36, "rev-vdW-DF2": 0.65}, "agreement": "The slab's 3 methods with dispersion agree on the sign, and span 0.29 eV, or 59% of r²SCAN+rVV10's value."}], "states": [{"state": "the reaction's top", "energy_eV": 0.89, "lengths_Å": {"Ru209–S188": 3.07, "Ru209–C220": 2.81}, "height_of_its_Ru_above_the_undisturbed_layer's_highest_heavy_atom_Å": -0.1, "bonded_neighbours_Å": {"S188": "C187 1.73, C189 1.74, Ti134 2.90", "Ru209": "C224 1.85, C222 1.91, C211 2.08, C213 2.14, C212 2.24, C210 2.34", "C220": "O221 1.14"}, "bader_charges_e": {"S188": 0.08, "Ru209": 0.86, "C220": 1.13}, "work_function_eV": 3.49, "dipole_e_Å": -0.98}, {"state": "the products on the surface", "energy_eV": 0.04, "lengths_Å": {"Ru209–S188": 2.45, "Ru209–C220": 4.65}, "height_of_its_Ru_above_the_undisturbed_layer's_highest_heavy_atom_Å": -0.5, "bonded_neighbours_Å": {"S188": "C187 1.74, C189 1.75, Ru209 2.45", "Ru209": "C224 1.86, C222 1.89, C211 2.07, C213 2.19, C212 2.25, C210 2.25, S188 2.45", "C220": "O221 1.13"}, "bader_charges_e": {"S188": 0.1, "Ru209": 0.84, "C220": 1.21}, "work_function_eV": 3.48, "dipole_e_Å": -0.97}, {"state": "the surface without what leaves", "energy_eV": 0.49, "lengths_Å": {"Ru209–S188": 2.44}, "height_of_its_Ru_above_the_undisturbed_layer's_highest_heavy_atom_Å": -0.4, "bonded_neighbours_Å": {"S188": "C187 1.74, C189 1.75, Ru209 2.44", "Ru209": "C224 1.85, C222 1.90, C211 2.07, C213 2.19, C212 2.25, C210 2.26, S188 2.44"}, "bader_charges_e": {"S188": 0.09, "Ru209": 0.84}, "work_function_eV": 3.5, "dipole_e_Å": -0.99}], "positions_Å": {"the reaction's top": "Ti133 -1.34 2.67 12.32; Ti134 1.34 4.03 12.27; C187 2.81 5.58 15.67; S188 1.32 5.07 14.98; C189 0.82 6.65 14.44; Ru209 -1.15 5.01 16.80; C210 -1.04 5.58 19.06; C211 -1.45 4.27 18.72; C212 -0.47 3.38 18.19; C213 -2.72 4.23 18.03; H214 -1.79 6.31 19.35; H215 -0.04 5.74 19.42; H216 -0.79 2.39 17.87; H217 0.56 3.48 18.50; H218 -3.09 3.27 17.69; H219 -3.47 4.96 18.28; C220 0.54 7.17 17.40; O221 0.30 8.21 17.79; C222 -2.12 6.47 16.05; O223 -2.77 7.32 15.61; C224 -1.32 3.83 15.38; O225 -1.39 3.00 14.57"}, "notes_on_the_results": {"doubts": ["Its saddle wasn't followed down to the reactants and the products.", "Bonds that the equation doesn't show have changed in the products on the surface (Ti134–S188 parted), and its energy includes that.", "Bonds that the equation doesn't show have changed in the surface without what leaves (Ti134–S188 parted), and its energy includes that."]}}], "not_searched": ["The clean face's reaction Ru(tmm)(CO)₃ → C₇H₅O₃Ru* + H*, by C–H scission, with the H going to the face's N wasn't searched here.", "The clean face's reaction Ru(tmm)(CO)₃ → RuC₇H₆O₃*, with new covalent bonds wasn't searched here."], "rates": {"celsius": [150, 250, 350], "gas_pressure_Pa": 10, "log10_collisions_with_a_site_per_second": [4.2, 4.2, 4.1], "the_whole_molecule": {"vibrations": "estimated", "entropy_of_adsorption_J_per_mol_K_at_250_C_and_1_bar": -192, "desorption": {"log10_prefactor_per_second_at_250_C": 18.0, "arrhenius_activation_energy_eV_at_250_C": {"r²SCAN+rVV10": 1.16, "rev-vdW-DF2": 0.87, "optB88-vdW": 1.23}, "log10_rate_constant_per_second": {"r²SCAN+rVV10": [4.1, 6.8, 8.6], "rev-vdW-DF2": [7.6, 9.6, 10.9], "optB88-vdW": [3.3, 6.1, 8.0], "spread": [4.3, 3.5, 2.9]}}, "log10_share_of_sites_taken_if_it_did_not_react": {"r²SCAN+rVV10": [-0.3, -2.6, -4.5], "rev-vdW-DF2": [-3.4, -5.4, -6.8], "optB88-vdW": [0.0, -2.0, -3.9], "spread": [3.4, 3.4, 2.9]}}, "reactions": [{"equation": "Ru(tmm)(CO)₃ → Ru(tmm)(CO)₂* + CO*", "note": "Its energy rises all the way to its products, with no transition state. By r²SCAN+rVV10 at 150 °C its product mostly falls back, so its rate rests on the assumed further step, and would be higher if that is quicker, as when its parts move apart on the metal or one of them desorbs.", "vibrations": "estimated", "log10_rate_per_site_per_second_if_it_were_the_only_reaction": {"r²SCAN+rVV10": [-14.3, -14.0, -14.0], "rev-vdW-DF2": [-17.4, -16.8, -16.4], "optB88-vdW": [-13.6, -12.9, -13.1], "spread": [3.8, 3.9, 3.3]}}, {"equation": "[C₄H₃S]* + Ru(tmm)(CO)₃ → [C₄H₃S]Ru(tmm)(CO)₂* + CO, where the inhibitor's group is in square brackets", "vibrations": "estimated", "over_its_transition_state_from_the_bound_molecule": {"log10_prefactor_per_second_at_250_C": 12.9, "arrhenius_activation_energy_eV_at_250_C": {"r²SCAN+rVV10": 2.11, "rev-vdW-DF2": 1.99, "optB88-vdW": 1.99}, "log10_rate_constant_per_second": {"r²SCAN+rVV10": [-12.2, -7.4, -4.1], "rev-vdW-DF2": [-10.8, -6.2, -3.2], "optB88-vdW": [-10.8, -6.3, -3.2], "spread": [1.4, 1.2, 0.9]}}, "log10_reverse_rate_constant_per_second": {"r²SCAN+rVV10": [2.7, 4.6, 5.9], "rev-vdW-DF2": [3.9, 5.6, 6.7], "optB88-vdW": [3.4, 5.1, 6.3], "spread": [1.2, 1.0, 0.8]}, "desorption_of_its_by_product": {"log10_prefactor_per_second_at_250_C": 15.4, "arrhenius_activation_energy_eV_at_250_C": {"r²SCAN+rVV10": 0.35, "rev-vdW-DF2": 0.24, "optB88-vdW": 0.35}, "log10_rate_constant_per_second": {"r²SCAN+rVV10": [11.1, 11.9, 12.5], "rev-vdW-DF2": [12.4, 13.0, "at once"], "optB88-vdW": [11.2, 12.0, 12.5], "spread": [1.3, 1.1, null]}}, "log10_chance_that_a_colliding_molecule_reacts_before_it_leaves": {"r²SCAN+rVV10": [-16.3, -14.2, -12.7], "rev-vdW-DF2": [-18.3, -15.8, -14.1], "optB88-vdW": [-14.1, -12.4, -11.2], "spread": [4.2, 3.4, 2.9]}, "log10_rate_per_site_per_second_if_it_were_the_only_reaction": {"r²SCAN+rVV10": [-12.5, -10.0, -8.6], "rev-vdW-DF2": [-14.1, -11.7, -10.0], "optB88-vdW": [-10.9, -8.3, -7.1], "spread": [3.2, 3.4, 2.9]}}]}}, "run_times": ["annealing of the layer with the learned potential PET-MAD and D3(BJ), 2 runs (208 to 216 atoms): 447 to 828 s each on 16 vCPUs (AMD EPYC).", "search for the precursor's poses on the layer with the learned potential PET-MAD and D3(BJ), 2 runs (225 to 233 atoms): 894 to 1,209 s each on 16 vCPUs (AMD EPYC).", "search for the precursor's reaction in the layer with the learned potential PET-MAD and D3(BJ), 4 runs (225 to 233 atoms): 2,894 to 3,874 s each on 16 vCPUs (AMD EPYC, Intel Xeon).", "r²SCAN+rVV10 relaxation of a molecule in the DFT code, with the learned potential PET-MAD choosing the steps, 2 runs (2 to 17 atoms): 14 to 42 s each on 8 vCPUs (AMD EPYC).", "r²SCAN+rVV10 single point of a molecule in the DFT code, with a search for lower electronic states, 2 runs (2 to 17 atoms): 18 to 45 s each on 8 vCPUs (AMD EPYC).", "r²SCAN+rVV10 relaxation, with the learned potential PET-MAD choosing the steps, 6 runs (231 to 233 atoms): 365 to 623 s each on 32 vCPUs (AMD EPYC, Intel Xeon).", "anneals by molecular dynamics, and relaxations with a learned potential, and not DFT, 8 runs (225 to 233 atoms): 137 to 194 s each on one shared H100.", "r²SCAN+rVV10 single point, with a search for lower electronic states, 8 runs (208 to 233 atoms): 677 to 2,387 s each on 32 vCPUs (AMD EPYC, Intel Xeon).", "r²SCAN+rVV10 relaxation, with the learned potential PET-MAD choosing the steps, 9 runs (208 to 225 atoms): 167 to 1,484 s each on 16 vCPUs (AMD EPYC, Intel Xeon).", "r²SCAN+rVV10 single point, with a search for lower electronic states, 7 runs (216 to 225 atoms): 1,257 to 4,086 s each on 16 vCPUs (AMD EPYC, Intel Xeon).", "r²SCAN+rVV10 search for a saddle in the DFT code, with the learned potential PET-MAD choosing the steps, 2 runs (233 atoms): 1,418 to 2,122 s each on 32 vCPUs (Intel Xeon).", "r²SCAN+rVV10 held relaxation, with the learned potential PET-MAD choosing the steps (233 atoms): 1,497 s on 32 vCPUs (Intel Xeon).", "rev-vdW-DF2 single point, with a search for lower electronic states, 8 runs (208 to 225 atoms): 513 to 2,067 s each on 16 vCPUs (Intel Xeon).", "optB88-vdW single point, with a search for lower electronic states, 8 runs (208 to 225 atoms): 758 to 1,984 s each on 16 vCPUs (AMD EPYC, Intel Xeon).", "rev-vdW-DF2 single point of a molecule in the DFT code, with a search for lower electronic states, 2 runs (2 to 17 atoms): 12 to 36 s each on 8 vCPUs (AMD EPYC).", "optB88-vdW single point of a molecule in the DFT code, with a search for lower electronic states, 2 runs (2 to 17 atoms): 10 to 38 s each on 8 vCPUs (AMD EPYC).", "rev-vdW-DF2 single point, with a search for lower electronic states, 7 runs (231 to 233 atoms): 226 to 820 s each on 32 vCPUs (AMD EPYC, Intel Xeon).", "optB88-vdW single point, with a search for lower electronic states, 7 runs (231 to 233 atoms): 303 to 1,139 s each on 32 vCPUs (AMD EPYC, Intel Xeon).", "a run of the DFT code that needed more memory (208 atoms): 1,253 s on 16 vCPUs (AMD EPYC).", "r²SCAN+rVV10 search for a saddle in the DFT code, with the learned potential PET-MAD choosing the steps, 4 runs (225 atoms): 2,497 to 9,106 s each on 16 vCPUs (AMD EPYC, Intel Xeon)."]}